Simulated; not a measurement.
{"formula": "MgF2", "space_group": "I4_1/amd", "property": "orbital make-up of the electronic states", "method": {"name": "r²SCAN, with Löwdin's projections of the states", "program": "our DFT code", "known_error": "In our tests on 61 crystals, our DFT code and VASP agreed within 0.05 eV on a centre and 1 point on a share nine times in ten, but another choice of orbitals often changes a share by 10 to 60% of itself, and typically moves a centre by 0.1 eV, or by 0.3 for an early metal's d and 0.7 for a metal's p."}, "notes": ["Our DFT code projects the states on free atoms' orbitals, made orthogonal by Löwdin's method, and our own script averages over energy, so counts and shares are approximate.", "A shell's centre is the mean energy of the middle 80% of its filled states, over all its element's atoms, and its marks are the means around their 10% and 90% points. Its count includes its share of the bonds, so a formally empty shell has one too.", "What a shell has below the lowest energy that is counted, as in the 2s bands of N, O and F, is left out, so its count can be short.", "Energies are from the valence-band top, and states are counted down to −12 eV. A shell may have gaps between its marks, so its centre is a mean and needn't be a level. Weight in a distant band can pull a mark far out, and the centre too.", "The shares of the highest filled and the lowest empty state are means over any states that are degenerate with them. Those within 0.3 eV can differ, since a flatter band nearby can outweigh that state.", "The remaining notes are on the crystal's structure and ground state.", "The gap of a halide in r²SCAN is typically 25 to 35% too narrow, by our tests."], "caution": "Some of these results are doubtful; see the notes after them.", "values": {"filled_shells": {"F 2p": {"electrons_per_atom": 5.9, "centre_eV": -1.35, "lower_mark_eV": -2.9, "upper_mark_eV": -0.3}}, "shares_within_0.3_eV_of_the_valence_band_top_percent": {"F 2p": 100}, "shares_within_0.3_eV_of_the_conduction_band_bottom_percent": {"F 2p": 1, "the rest": 99}, "shares_of_the_highest_filled_state_percent": {"F 2p": 100}, "shares_of_the_lowest_empty_state_percent": {"the rest": 100}}, "structure": {"origin_choice": 2, "cell": {"a": 3.879, "c": 9.546}, "sites": [["Mg", "4a", 0, 0.75, 0.125], ["F", "8e", 0, 0.25, 0.0861]], "relaxed_in": "r²SCAN", "starting_structure": "a calculated one from the Alexandria database"}, "ground_state": {"method": "r²SCAN", "program": "our DFT code", "energy_above_hull_meV_per_atom": 41, "magnetic_order": "none"}, "notes_on_the_results": {"notes": ["The rest of the states lies in shells that aren't named, such as most elements' outer s, or in no orbital, as between the atoms. At the conduction-band bottom it is so large that the named shells are a poor description. Most metals' empty p shells aren't projected on, so their neighbours' counts and shares take in part of that weight.", "The remaining notes are on the crystal's structure and ground state.", "The crystal lies 41 meV per atom above another structure of this formula, one from the Materials Project in space group P4_2/mnm."]}, "run_times": {"this_property": ["Our DFT code, r²SCAN single point with density of states (6 atoms, 7×7×7 k-mesh, 16×16×16 k-mesh for the density of states): 12 s on 4 vCPUs (AMD EPYC)."]}}